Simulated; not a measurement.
{"film": "amorphous InGaZnO₄ of low density (5.24 g/cm³)", "defect": "an oxygen vacancy", "method": "Plane-wave PAW DFT in VASP 6.6.1, with the potentials In_d, Ga_d_GW, Zn, O and H, at 450 eV, in a periodic amorphous cell of about 72 metal atoms, made self-consistent at the one k-point (¼, ¼, ¼). Each run begins with a rough one in PBEsol, which in a charged cell gives a BRMIX warning, as it starts from neutral atoms. Every run is a single point at a structure that r²SCAN relaxed in our DFT code, in a cell that a learned potential had quenched. A defect's structure is a minimum from a search about one site. It needn't be the lowest there, nor its charge the stable one. The cell has one defect for about 100 O, and a uniform background cancels any charge. Its O are matched to the perfect film's by the least movement, which also names any vacant site, and a distance from the defect is from the nearest of that site and its H. r²SCAN and LAK are meta-GGAs, and HSE06 is a screened hybrid. A shift is a core electron's binding energy, as XPS sees it, less its element's mean in the perfect cell. An initial-state shift has no hole, and is that of the depth of r²SCAN's 1s level, for the metals too. A shift with the hole comes from the cost in total energy of taking an electron from one atom's O 1s, In 3d, Ga 2p or Zn 2p shell and out of the cell, while the valence electrons relax, without spin, and the atoms and the other core electrons are held. That cost less the 1s level's depth is set against its mean over eight O, or two atoms of that metal, drawn at random from the perfect cell, and the difference is added to the initial-state shift. A defect's cell is aligned with the perfect one on the levels of the half of the atoms that lie furthest from the defect. The atoms described are any hydroxyl's O, the nearest metal to any H on metal and, where electrons are trapped, the nearby metal or pair of metals whose spheres gain most s electrons in r²SCAN. Beside an H, those must also match the metals that hold the electrons in our DFT code. If that leaves no O or no metal, the most changed one is added, which is that within 4 Å whose 1s level the defect moves most, up or down. In, Ga and Zn count as bonded to O within 2.65, 2.35 and 2.5 Å, and to H within 2.45, 2.2 and 2.25, and H to O within 1.3.", "film's_making": "The film is modelled by 8 cubic, periodic and stoichiometric cells of 168 atoms, with no surface and no hydrogen of their own. A learned potential cooled each from a melt, at 10 K/ps from 1,900 to 700 K, in a swollen box that it then released, which left it less dense, with wider voids. r²SCAN relaxed the cells to zero pressure, though a cube keeps a shear stress of about 1 GPa, and aged them: it put a vacancy (neutral, and +2) or a proton at each O, or a hydride beside each metal atom, relaxed, undid that and relaxed again, and kept any form that was over 0.04 eV lower with no O–O or metal–metal bond. A wider search can still find lower ones. A sputtered or ALD film isn't made so, and its structure may differ.", "known_errors": "An initial-state shift can have the wrong sign beside a defect: in our first 450 or so defects, r²SCAN's hole added 0.4 to 1.0 eV at a hydroxyl, and took 0.3 to 1.0 eV from a metal with trapped electrons, 0.2 ± 0.1 from a hydride's metal and 0.1 ± 0.2 from an O beside a vacancy. Beside a charged defect that was alone, with no free carriers, the shifts would be roughly 0.2 eV higher for each positive charge and lower for each negative one, which can be 100% of them, and that isn't added. The few drawn atoms leave the zero of the shifts with a hole unsure by about 0.04 eV, or 8% of a shift of 0.5 eV. In five defects' cells, a cutoff of 600 eV or four k-points moved r²SCAN's shifts by at most 0.01 eV, or 2% of their mean size. Between gases, such shifts were within about 5% of those of PySCF with all electrons, though each metal had only two or three gases. No larger cell was tried, and no second code has repeated a film.", "lab_check": "Against hydroxyls' measured O 1s shifts in eight crystalline hydroxides and oxyhydroxides, r²SCAN's were 14% (0.16 eV) off on average, mostly too small, which passes our bar of 25%. LAK's and HSE06's were 12% off. In amorphous InGaZnO₄, ZnGa₂O₄ and ZnAl₂O₄, seven separations of O 1s from a metal's line, less the same in that metal's own oxide, were 92% (0.23 eV) off in r²SCAN, which misses that bar, though the sources themselves scatter by 0.1 to 0.3 eV. The shifts of metal–metal bonds in GaSe and InSe had the right sign and were 33% too small, but are too few for a test. No shift at a vacancy or a hydride was checked.", "series": "XPS shifts: oxygen vacancies in amorphous InGaZnO₄ of low density (5.24 g/cm³)", "cell": {"name": "cell 4, site 93", "atoms_with_no_defect": "In24 Ga24 Zn24 O96", "side_Å": 13.5, "film's_density_g/cm³": 5.24}, "charge": "+2", "metals_about_the_vacant_site_in_the_perfect_film": "Ga2Zn", "atoms_within_4_Å_of_the_defect_or_described_below,_by_their_numbers_in_this_cell,_xyz_in_Å": "the vacant site: 0.00 0.00 0.00; O 97: 1.98 0.48 -1.53; Zn 48: -2.30 0.97 -1.16; O 99: 1.45 2.27 0.72; O 115: -1.48 -1.71 1.92; Ga 38: 2.81 1.17 0.02; O 124: -2.99 -0.51 -0.31; O 137: -0.98 1.24 -2.62; O 116: 0.90 -2.89 0.52; Ga 26: -0.92 -2.86 0.64; Ga 28: 0.82 1.53 -2.57; Zn 53: 2.46 -1.87 0.55; Zn 68: -3.20 -0.66 1.58; O 114: 3.55 -0.29 0.79; O 73: -1.73 -3.07 -1.05; In 19: 0.32 2.78 2.49", "about_this_form": ["The film doesn't go back once this defect is undone, so its changes include a lasting rearrangement."], "atoms": [{"line": "O 1s of atom 124", "is": "the most changed O within 4 Å", "neighbours_(and_how_many_O_each_metal_has)": "Zn at 1.84 Å (3 O), Ga at 1.86 Å (4 O), Zn at 1.90 Å (4 O)", "from_the_defect_Å": 3.05, "in_the_perfect_film": "Ga at 1.87 Å (4 O), Zn at 1.90 Å (4 O), Zn at 1.91 Å (4 O)", "moved_from_there_Å": 0.28, "initial-state_shift_in_r²SCAN_eV": 0.49, "of_which_the_change_from_the_perfect_film_eV": 0.51, "shift_with_the_hole_eV": {"r²SCAN": 0.71, "LAK": 0.7, "HSE06": 0.71}}, {"line": "Zn 2p of atom 48", "is": "the most changed metal within 4 Å", "neighbours": "O at 1.84, 1.91 and 1.99 Å; nearest metal Ga at 2.73 Å", "from_the_defect_Å": 2.75, "in_the_perfect_film": "O at 1.90, 1.99, 2.04 and 2.23 Å; nearest metal Ga at 2.92 Å", "moved_from_there_Å": 0.76, "initial-state_shift_in_r²SCAN_eV": 1.13, "of_which_the_change_from_the_perfect_film_eV": 0.49, "shift_with_the_hole_eV": {"r²SCAN": 1.17, "LAK": 1.17, "HSE06": 1.24}}], "other_atoms_within_4_Å": {"columns": "the atom (and its neighbours), its distance from the defect in Å, its initial-state shift in r²SCAN, and the change in that from the perfect film, in eV", "rows": ["O 97 (InGa2) 2.54 0.44 0.11", "O 99 (InGa2) 2.79 0.35 -0.19", "O 115 (Ga2Zn) 2.97 0.12 0.40", "Ga 38 (4 O) 3.05 0.55 0.11", "O 137 (Ga2Zn) 3.06 0.55 -0.17", "O 116 (GaZn2) 3.07 0.07 0.03", "Ga 26 (4 O) 3.07 0.30 0.34", "Ga 28 (4 O) 3.10 0.30 0.00", "Zn 53 (3 O) 3.14 0.90 0.12", "Zn 68 (4 O) 3.63 0.37 0.17", "O 114 (InGaZn) 3.65 0.66 -0.10", "O 73 (InGa2) 3.68 0.40 0.16", "In 19 (5 O) 3.74 0.03 -0.27"]}, "initial-state_shifts_in_r²SCAN_of_the_cell's_95_O": {"mean_change_from_the_perfect_film_of_the_8_within_4_Å_eV": 0.09, "greatest_eV": {"here": 0.96, "at_the_same_sites_in_the_perfect_film": 0.77}, "number_over_+0.8_eV": {"here": 2, "at_the_same_sites_in_the_perfect_film": 0}}, "rough_addition_to_the_shifts_beside_the_defect_if_it_were_alone,_with_no_background_or_free_carriers,_as_a_point_charge_in_the_film's_calculated_static_permittivity_eV": 0.5, "mean_seconds_for_one_hole_on_16_vCPUs,_with_the_last_two_starting_from_r²SCAN's_orbitals": {"the start in PBEsol": 280, "r²SCAN": 530, "LAK": 498, "HSE06": 2450}, "run_times": ["r²SCAN ground state, with core levels and field gradients, in VASP, 2 runs (167 to 168 atoms): 655 to 850 s each on 16 vCPUs (AMD EPYC, Intel Xeon).", "single points with a core hole in r²SCAN, then LAK, then HSE06, in VASP, 2 runs (167 atoms): 3,389 to 4,132 s each on 16 vCPUs (AMD EPYC).", "LAK ground state, with core levels and field gradients, in VASP (167 atoms): 1,133 s on 16 vCPUs (Intel Xeon).", "HSE06 ground state, with core levels and field gradients, in VASP (167 atoms): 2,988 s on 16 vCPUs (AMD EPYC)."]}